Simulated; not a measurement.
{"formula": "ZrVMo", "space_group": "Imma", "property": "electric field gradients and quadrupole couplings", "method": {"name": "r²SCAN", "program": "dft", "known_error": "In our tests on 74 crystals, none a known magnet or with a U, 83 quadrupole couplings lay typically 10% from the measured ones, but small ones can be far off, and in four salts with nearly degenerate d orbitals Fe's Mössbauer splittings were mostly 1.6 to 3 times too large."}, "notes": ["The gradients are for atoms at rest. Vzz is the tensor's principal value of largest size. A coupling is the size of eQVzz/h, for the isotope's tabulated quadrupole moment Q (Stone, IAEA, INDC(NDS)-0833, 2021).", "The gradients are those of the magnetic state, whose order, uneven filling of the orbitals or slight distortion can give a site a gradient or an asymmetry that the structure's symmetry forbids. Where it makes a site's atoms differ, the largest is given. An NQR line leaves out the hyperfine field of that order, which would split it."], "caution": "Some of these results are doubtful; see the notes after them.", "values": {"sites": {"Zr": {"Vzz_1e21_V_per_m2": -1.46, "asymmetry": 0.79, "isotope": "91Zr", "quadrupole_coupling_size_MHz": 6.22, "highest_NQR_line_MHz": 1.7}, "V": {"Vzz_1e21_V_per_m2": -1.47, "asymmetry": 0.1, "Vzz_axis": "at 45° to its shortest bond (to Mo)", "isotope": "51V", "quadrupole_coupling_size_MHz": 1.85, "highest_NQR_line_MHz": 0.397}, "Mo": {"Vzz_1e21_V_per_m2": 5.83, "asymmetry": 0.54, "isotope": "95Mo", "quadrupole_coupling_size_MHz": 3.1, "highest_NQR_line_MHz": 0.886}}}, "structure": {"cell": {"a": 5.215, "b": 5.374, "c": 7.436}, "sites": [["Zr", "4e", 0, 0.25, 0.6248], ["V", "4a", 0, 0, 0], ["Mo", "4c", 0.25, 0.25, 0.25]], "relaxed_in": "r²SCAN", "starting_structure": "a calculated one from the Materials Project"}, "ground_state": {"method": "r²SCAN", "program": "dft", "energy_above_hull_meV_per_atom": 0, "magnetic_order": "antiferromagnetic"}, "notes_on_the_results": {"notes": ["Among the atoms of V, Vzz lies along 2 different directions.", "By Löwdin's projections, V's d orbitals hold 3.89 electrons, and dxy + dx²−y² − (dxz + dyz)/2 − dz² is −0.12, with z along the axis of Vzz. These counts move charge from anions to cations, so they compare only between sites with like neighbours, and to about 0.03 electron. A positive imbalance makes Vzz more positive, but uneven p orbitals, which aren't counted, often outweigh it.", "At Zr and Mo, a coarser mesh of k-points may change the gradient by up to a quarter, or by 0.04 × 10²¹ V/m² where it is small.", "The remaining notes are on the crystal's structure and ground state.", "DFT often gives a metal weak moments that the real one lacks, so this one's may not be real."]}, "run_times": {"this_property": ["r²SCAN single point with electric field gradients, 2 runs (6 atoms, spin-polarised): 65 s (12×12×12 k-mesh) and 2.2 min (16×16×16 k-mesh) on 16 vCPUs (AMD EPYC).", "r²SCAN single point (6 atoms, 10×10×10 k-mesh, spin-polarised): 40 s on 16 vCPUs (AMD EPYC).", "Together these used 64 vCPU-minutes."]}}